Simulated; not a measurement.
{"formula": "V4GaAl", "space_group": "P4/mmm", "property": "magnetic ground state among collinear orders", "method": {"name": "r²SCAN", "program": "dft", "known_error": "On metals of V to Ni other than oxides and halides in our tests, it told rightly whether a magnet has a net moment or is an antiferromagnet in 82 of 96, made strong magnets' net moments 14% too large on average, and gave moments to 13 of 22 that have no magnetic order. Its competing phases and elements may have used any of our builds. Put on one zero, their energies agreed within 0.13 meV per atom in nine of ten, but about one magnetic run in fifty ended in another state."}, "notes": ["The moments are spins alone, and a site's is that within a sphere whose radius is about 0.4 of its atom's shortest bond.", "A label such as V1 counts that element's sites, in the structure's order.", "Plain r²SCAN's moments in the antiferromagnetic metals that we tested were about right where the measured ones are large, but 1 to 2 μB too high where those are about 2 μB or less. Plain r²SCAN also gives moments, small or large, to many metals that have no magnetic order."], "caution": "Some of these results are doubtful; see the notes after them.", "values": {"magnetic_order": "antiferromagnetic", "kind_of_order_is_decided_in_this_method": true, "net_moment_μB_per_formula_unit": 0.0, "site_moments_μB": {"V1": [0.99, -0.99], "V2": [0.83, -0.83]}, "list_of_orders": [{"order": "the ground state's order (spins opposed in all of the V1–V2 pairs at 2.50 Å)", "energy_meV_per_magnetic_atom": -2.4}, {"order": "no moments", "energy_meV_per_magnetic_atom": 0}]}, "structure": {"cell": {"a": 3.138, "c": 8.552}, "sites": [["V", "2g", 0, 0, 0.319], ["V", "2h", 0.5, 0.5, 0.175], ["Ga", "1a", 0, 0, 0], ["Al", "1d", 0.5, 0.5, 0.5]], "relaxed_in": "r²SCAN", "starting_structure": "a calculated one from the Open Quantum Materials Database"}, "ground_state": {"method": "r²SCAN", "program": "dft", "energy_above_hull_meV_per_atom": 65}, "notes_on_the_results": {"notes": ["By their coarse meshes of k-points, the list's energies can be several meV off.", "Spins are opposed in all of the V1–V2 pairs at 2.54 Å and in all of the V2–V2 pairs at 2.99 Å. The spins form alternating (001) layers, 1.2 to 3.1 Å apart. DFT often gives a metal weak moments that the real one lacks, so this one's may not be real.", "This is the lowest state found from 28 collinear starts. The list's distances and energies, per V, are from rougher runs with fewer k-points, on the structure relaxed from parallel spins. With the two compared states relaxed and with the full k-points, this state lies 4.6 meV per V below the state without moments."]}}